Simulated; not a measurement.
{"material": "amorphous Y₂Zr₂O₇ on Ge", "family": "amorphous insulators on silicon, germanium and other cubic channels", "design": {"channel": "Ge", "host": "Zr", "guest": "Y", "share": 0.5, "nitrogen": 0}, "what": "one periodic stack of amorphous Y₂Zr₂O₇ and Ge(001), with two interfaces", "formula": "Y22Zr22Ge88O93", "method": "A stack is periodic, with two abrupt interfaces on Ge(001), and has no native oxide, interlayer, hydrogen or fixed charge. The insulator has just enough extra anions to take the electrons of the faces' cut bonds. The insulator was melted and quenched between the faces by the learned potential PET-MAD, with every mass set to 25 u, under restraints that keep the channel whole, its back bonds free of anions, the anions apart and the film unpolarised. Then r²SCAN relaxed it for up to about eight steps at one k-point, with the channel's inner planes held, and lined up the two sides by the potentials at their atoms. The insulator's edges are medians over 6 cells of the glass alone, which PET-MAD quenched and r²SCAN relaxed. They are from PBE0 with 1/ε∞ of exact exchange, in one snapshot of PET-MAD's zero-point and 300 K vibrations. The channel's edges are HSE06's at r²SCAN's lattice, with the valence edge raised as spin–orbit coupling raises r²SCAN's. The code is our DFT code, but for the channel's lattice and spin–orbit shift and the glass's ε∞, which are VASP's.", "check_against_measurements": {"summary": "This method failed its check, against internal photoemission from one group on 12 channels and photoemission from seven groups on silicon. Between channels, a change in the insulator's conduction edge over the channel's valence edge was 0.68 eV off (root mean square), where 0.5 was allowed and predicting no change gives 0.70. A change of insulator was 0.69 eV off for electrons, against 0.64, and 0.87 for holes, against 0.92. Without silica, both were about twice as far off as predicting no change. Against internal photoemission, the conduction edges of insulators other than silica lay 0.5 eV too low on silicon, on average, and 0.5 eV too high on germanium. Barriers for holes were 0.7 eV too high on average, and Al₂O₃'s and HfO₂'s on silicon 0.9 to 2.3 eV too high. Nine of the alloy channels weren't compared, SiGe among them. The channel's gap, which the barrier for electrons subtracts, is unchecked, as are the density, the permittivity and the bonds.", "properties": {}}, "caveats": ["The potential feels no long-range field, and it sets where the ions near the interface end up, and so the interface's dipole. Melting eight pairs again in r²SCAN moved their mean barriers by up to 0.7 eV, and the standard errors leave that out.", "A stack has a gap if r²SCAN gives it over 0.3 eV at its one k-point. The others are averaged in, and the mean is unsound if they are the majority.", "By our own rule, a cell is partly crystallised if its cations' strongest Bragg peak is over half a perfect crystal's. Glassy ones have 0.15 to 0.4 of it, and some lie between.", "The hybrid's gaps of these glasses can miss those of real films by about 2 eV either way. Silica's is 9.9 eV against a measured 8.9 (Afanas'ev and Stesmans, 2000)."], "this_stack": {"electron_barrier_ev": 2.575, "hole_barrier_ev": 2.534, "r2scan_gap_at_one_k_point_ev": 0.688}, "mean_of_all_stacks": {"electron_barrier_ev": 2.474, "hole_barrier_ev": 2.634, "percent_with_a_gap": 100.0}, "partly_crystallised": false, "strongest_bragg_peak_of_the_cations": 0.326, "mean_atom_of_the_channel_faces": {"bonds_to_insulator_anions": 2.0, "bonds_to_insulator_cations": 0.0, "bonds_along_the_face": 0.0, "share_with_under_four_bonds": 0.0}, "largest_force_left_ev_angstrom": 0.216, "quench_ps": 13.8, "structure_from_learned_potential": {"lattice_angstrom": [[11.361, 0.0, 0.0], [0.0, 11.361, 0.0], [0.0, 0.0, 32.24]], "sites_fractional": [["Ge", 0.0249, 0.0242, 0.4347], ["Ge", 0.2277, 0.2342, 0.4523], ["Ge", 0.969, 0.4944, 0.4479], ["Ge", 0.2587, 0.776, 0.4461], ["Ge", 0.4798, 0.9698, 0.4571], ["Ge", 0.7674, 0.2743, 0.4323], ["Ge", 0.5164, 0.5194, 0.4369], ["Ge", 0.7328, 0.7247, 0.4474], ["Ge", 0.1228, 0.3799, 0.4049], ["Ge", 0.3757, 0.1225, 0.4068], ["Ge", 0.1389, 0.8825, 0.3946], ["Ge", 0.3701, 0.6365, 0.3998], ["Ge", 0.6258, 0.3848, 0.3921], ["Ge", 0.8821, 0.133, 0.3927], ["Ge", 0.6218, 0.8738, 0.4048], ["Ge", 0.8707, 0.6281, 0.3979], ["Ge", 0.0092, 0.259, 0.3527], ["Ge", 0.2605, 0.0091, 0.3531], ["Ge", 0.0025, 0.7531, 0.3547], ["Ge", 0.2488, 0.5017, 0.3568], ["Ge", 0.4965, 0.2467, 0.3559], ["Ge", 0.7478, 0.998, 0.3558], ["Ge", 0.5006, 0.7545, 0.355], ["Ge", 0.7544, 0.5054, 0.3507], ["Ge", 0.125, 0.125, 0.3083], ["Ge", 0.375, 0.375, 0.3083], ["Ge", 0.125, 0.625, 0.3083], ["Ge", 0.375, 0.875, 0.3083], ["Ge", 0.625, 0.125, 0.3083], ["Ge", 0.875, 0.375, 0.3083], ["Ge", 0.625, 0.625, 0.3083], ["Ge", 0.875, 0.875, 0.3083], ["Ge", 0.0, 0.0, 0.2643], ["Ge", 0.25, 0.25, 0.2643], ["Ge", 0.0, 0.5, 0.2643], ["Ge", 0.25, 0.75, 0.2643], ["Ge", 0.5, 0.0, 0.2643], ["Ge", 0.75, 0.25, 0.2643], ["Ge", 0.5, 0.5, 0.2643], ["Ge", 0.75, 0.75, 0.2643], ["Ge", 0.125, 0.375, 0.2202], ["Ge", 0.375, 0.125, 0.2202], ["Ge", 0.125, 0.875, 0.2202], ["Ge", 0.375, 0.625, 0.2202], ["Ge", 0.625, 0.375, 0.2202], ["Ge", 0.875, 0.125, 0.2202], ["Ge", 0.625, 0.875, 0.2202], ["Ge", 0.875, 0.625, 0.2202], ["Ge", 0.0, 0.25, 0.1762], ["Ge", 0.25, 0.0, 0.1762], ["Ge", 0.0, 0.75, 0.1762], ["Ge", 0.25, 0.5, 0.1762], ["Ge", 0.5, 0.25, 0.1762], ["Ge", 0.75, 0.0, 0.1762], ["Ge", 0.5, 0.75, 0.1762], ["Ge", 0.75, 0.5, 0.1762], ["Ge", 0.125, 0.125, 0.1321], ["Ge", 0.375, 0.375, 0.1321], ["Ge", 0.125, 0.625, 0.1321], ["Ge", 0.375, 0.875, 0.1321], ["Ge", 0.625, 0.125, 0.1321], ["Ge", 0.875, 0.375, 0.1321], ["Ge", 0.625, 0.625, 0.1321], ["Ge", 0.875, 0.875, 0.1321], ["Ge", 0.0012, 0.0007, 0.0845], ["Ge", 0.2558, 0.245, 0.0887], ["Ge", 0.9969, 0.5019, 0.0916], ["Ge", 0.2505, 0.7551, 0.0875], ["Ge", 0.5101, 0.9915, 0.09], ["Ge", 0.7499, 0.2516, 0.0851], ["Ge", 0.5069, 0.4982, 0.0849], ["Ge", 0.7489, 0.7517, 0.0862], ["Ge", 0.123, 0.3763, 0.052], ["Ge", 0.3937, 0.122, 0.0486], ["Ge", 0.1316, 0.8774, 0.0396], ["Ge", 0.3871, 0.6386, 0.0446], ["Ge", 0.6337, 0.3786, 0.0363], ["Ge", 0.873, 0.1255, 0.0394], ["Ge", 0.6154, 0.8657, 0.0406], ["Ge", 0.8821, 0.6253, 0.0459], ["Ge", 0.991, 0.2818, 0.0032], ["Ge", 0.2847, 0.9955, 0.0026], ["Ge", 0.0224, 0.7243, 0.9998], ["Ge", 0.2325, 0.5228, 0.0145], ["Ge", 0.5209, 0.2234, 0.9975], ["Ge", 0.727, 0.0082, 0.9973], ["Ge", 0.4765, 0.7613, 0.9847], ["Ge", 0.7845, 0.4971, 0.9949], ["O", 0.3819, 0.9419, 0.804], ["O", 0.3256, 0.2419, 0.8142], ["Y", 0.283, 0.7504, 0.8141], ["O", 0.4506, 0.6766, 0.7911], ["Zr", 0.2496, 0.2995, 0.7597], ["Y", 0.0865, 0.0506, 0.707], ["O", 0.2834, 0.2752, 0.4997], ["O", 0.1083, 0.9123, 0.9424], ["O", 0.6251, 0.614, 0.465], ["O", 0.1077, 0.1293, 0.4681], ["Y", 0.6765, 0.1249, 0.5277], ["Zr", 0.0618, 0.6068, 0.7445], ["Y", 0.5661, 0.5147, 0.5315], ["O", 0.0693, 0.922, 0.5545], ["O", 0.6897, 0.8414, 0.8042], ["Zr", 0.4272, 0.8655, 0.9056], ["O", 0.5653, 0.5179, 0.8478], ["Zr", 0.6049, 0.6764, 0.8223], ["Zr", 0.3597, 0.1663, 0.6716], ["Y", 0.9902, 0.7795, 0.5112], ["O", 0.2279, 0.6703, 0.7522], ["Zr", 0.0866, 0.5264, 0.8499], ["O", 0.4532, 0.2478, 0.9489], ["Y", 0.9461, 0.7862, 0.6701], ["Y", 0.9446, 0.3157, 0.904], ["Y", 0.7266, 0.4926, 0.8868], ["O", 0.9175, 0.4832, 0.8729], ["Zr", 0.5752, 0.9656, 0.8246], ["O", 0.1436, 0.4212, 0.905], ["O", 0.9233, 0.4131, 0.5971], ["O", 0.378, 0.4413, 0.7729], ["O", 0.0876, 0.637, 0.6811], ["O", 0.5857, 0.5651, 0.7279], ["Y", 0.8837, 0.7514, 0.8151], ["O", 0.3698, 0.8617, 0.474], ["O", 0.6662, 0.1343, 0.5974], ["O", 0.9838, 0.5523, 0.7978], ["O", 0.9707, 0.956, 0.48], ["Y", 0.73, 0.6953, 0.603], ["O", 0.0885, 0.005, 0.8627], ["O", 0.0192, 0.3181, 0.6633], ["O", 0.5814, 0.7923, 0.9434], ["O", 0.3785, 0.6954, 0.9396], ["Zr", 0.2736, 0.299, 0.9331], ["O", 0.7078, 0.0539, 0.8555], ["O", 0.4223, 0.7937, 0.7181], ["Zr", 0.1628, 0.9915, 0.6029], ["Zr", 0.4186, 0.5857, 0.7377], ["Y", 0.7677, 0.9395, 0.7455], ["O", 0.2774, 0.5813, 0.8514], ["O", 0.8975, 0.3913, 0.9772], ["O", 0.5819, 0.6465, 0.6448], ["O", 0.9179, 0.2234, 0.8314], ["Zr", 0.2703, 0.5669, 0.9155], ["Y", 0.5442, 0.8384, 0.6664], ["O", 0.368, 0.4087, 0.8958], ["Zr", 0.0797, 0.8195, 0.8898], ["O", 0.8339, 0.0292, 0.5438], ["Zr", 0.8984, 0.0579, 0.8479], ["O", 0.6312, 0.1223, 0.9752], ["O", 0.1545, 0.1525, 0.5662], ["O", 0.1891, 0.3698, 0.6036], ["Y", 0.8095, 0.0034, 0.61], ["O", 0.3328, 0.1387, 0.7371], ["O", 0.4881, 0.6729, 0.5619], ["O", 0.8694, 0.4778, 0.7285], ["O", 0.7429, 0.5794, 0.9501], ["O", 0.1161, 0.8826, 0.6523], ["Zr", 0.0336, 0.2705, 0.602], ["O", 0.3388, 0.5738, 0.6756], ["O", 0.7392, 0.5654, 0.5556], ["O", 0.2032, 0.1113, 0.6549], ["O", 0.3795, 0.7733, 0.6292], ["O", 0.7062, 0.8005, 0.7051], ["O", 0.5203, 0.8096, 0.8577], ["O", 0.8083, 0.7661, 0.4914], ["O", 0.0946, 0.2027, 0.7529], ["O", 0.4617, 0.0169, 0.6821], ["Y", 0.2815, 0.0732, 0.8424], ["O", 0.3055, 0.3243, 0.696], ["O", 0.2395, 0.1068, 0.9686], ["Zr", 0.599, 0.2965, 0.606], ["O", 0.9014, 0.848, 0.8797], ["O", 0.1311, 0.3839, 0.8159], ["O", 0.7486, 0.3155, 0.9087], ["O", 0.7749, 0.937, 0.9524], ["O", 0.9053, 0.9742, 0.6965], ["O", 0.7367, 0.6876, 0.872], ["O", 0.697, 0.1844, 0.4672], ["Y", 0.9771, 0.348, 0.7786], ["O", 0.6881, 0.3526, 0.6518], ["Zr", 0.002, 0.0795, 0.5302], ["O", 0.293, 0.4493, 0.9711], ["Zr", 0.7825, 0.7755, 0.9258], ["O", 0.4331, 0.2232, 0.6179], ["O", 0.857, 0.3798, 0.4619], ["O", 0.7457, 0.6264, 0.7888], ["Zr", 0.754, 0.6226, 0.7252], ["O", 0.4622, 0.0283, 0.8805], ["O", 0.8234, 0.6223, 0.6618], ["Y", 0.8579, 0.4294, 0.6611], ["O", 0.0838, 0.739, 0.8291], ["O", 0.3918, 0.9037, 0.9736], ["O", 0.5812, 0.0109, 0.764], ["O", 0.2722, 0.8537, 0.8765], ["O", 0.222, 0.9257, 0.7291], ["O", 0.5415, 0.2761, 0.8504], ["O", 0.8968, 0.9534, 0.7967], ["Zr", 0.3967, 0.97, 0.741], ["Y", 0.3074, 0.2735, 0.5651], ["Y", 0.4626, 0.8678, 0.5632], ["Zr", 0.4383, 0.6033, 0.6193], ["O", 0.623, 0.8731, 0.6035], ["O", 0.1243, 0.4392, 0.7357], ["O", 0.218, 0.1779, 0.8933], ["O", 0.325, 0.9793, 0.585], ["O", 0.9303, 0.1181, 0.9093], ["O", 0.6637, 0.3292, 0.5466], ["O", 0.9801, 0.0955, 0.6107], ["O", 0.9514, 0.2478, 0.5409], ["O", 0.9204, 0.7318, 0.7412], ["O", 0.9354, 0.7411, 0.955], ["Y", 0.1769, 0.4431, 0.6686], ["O", 0.4622, 0.4492, 0.4804], ["O", 0.47, 0.4402, 0.5876], ["O", 0.1543, 0.7362, 0.4825], ["O", 0.9729, 0.5536, 0.4986], ["O", 0.5333, 0.9947, 0.5091], ["O", 0.1183, 0.6519, 0.9037], ["O", 0.8713, 0.8213, 0.6098], ["Y", 0.614, 0.1813, 0.9004], ["Zr", 0.0962, 0.0762, 0.9249], ["Y", 0.2487, 0.7678, 0.6842], ["O", 0.0733, 0.2503, 0.9571], ["Zr", 0.4267, 0.3925, 0.8364], ["Y", 0.8544, 0.4214, 0.5351], ["O", 0.1366, 0.6201, 0.9863]]}, "structure_after_r2scan": {"lattice_angstrom": [[11.361, 0.0, 0.0], [0.0, 11.361, 0.0], [0.0, 0.0, 32.24]], "sites_fractional": [["Ge", 0.0194, 0.0199, 0.4326], ["Ge", 0.2267, 0.2232, 0.4504], ["Ge", 0.9631, 0.4862, 0.4455], ["Ge", 0.2531, 0.7703, 0.4406], ["Ge", 0.4685, 0.967, 0.4542], ["Ge", 0.7638, 0.2665, 0.4298], ["Ge", 0.5107, 0.5154, 0.4336], ["Ge", 0.7255, 0.7176, 0.4434], ["Ge", 0.1244, 0.3765, 0.4061], ["Ge", 0.3716, 0.1193, 0.405], ["Ge", 0.1322, 0.8803, 0.3922], ["Ge", 0.3685, 0.6328, 0.3966], ["Ge", 0.6225, 0.3795, 0.391], ["Ge", 0.8796, 0.1289, 0.3908], ["Ge", 0.6173, 0.8726, 0.4048], ["Ge", 0.8675, 0.6226, 0.3962], ["Ge", 0.0091, 0.2578, 0.3525], ["Ge", 0.2574, 0.0064, 0.3516], ["Ge", 0.9987, 0.749, 0.353], ["Ge", 0.2458, 0.4983, 0.3552], ["Ge", 0.4941, 0.2433, 0.3541], ["Ge", 0.7443, 0.9953, 0.3546], ["Ge", 0.4999, 0.7542, 0.3537], ["Ge", 0.7511, 0.5009, 0.3496], ["Ge", 0.125, 0.125, 0.3083], ["Ge", 0.375, 0.375, 0.3083], ["Ge", 0.125, 0.625, 0.3083], ["Ge", 0.375, 0.875, 0.3083], ["Ge", 0.625, 0.125, 0.3083], ["Ge", 0.875, 0.375, 0.3083], ["Ge", 0.625, 0.625, 0.3083], ["Ge", 0.875, 0.875, 0.3083], ["Ge", 0.0, 0.0, 0.2643], ["Ge", 0.25, 0.25, 0.2643], ["Ge", 0.0, 0.5, 0.2643], ["Ge", 0.25, 0.75, 0.2643], ["Ge", 0.5, 0.0, 0.2643], ["Ge", 0.75, 0.25, 0.2643], ["Ge", 0.5, 0.5, 0.2643], ["Ge", 0.75, 0.75, 0.2643], ["Ge", 0.125, 0.375, 0.2202], ["Ge", 0.375, 0.125, 0.2202], ["Ge", 0.125, 0.875, 0.2202], ["Ge", 0.375, 0.625, 0.2202], ["Ge", 0.625, 0.375, 0.2202], ["Ge", 0.875, 0.125, 0.2202], ["Ge", 0.625, 0.875, 0.2202], ["Ge", 0.875, 0.625, 0.2202], ["Ge", 0.0, 0.25, 0.1762], ["Ge", 0.25, 0.0, 0.1762], ["Ge", 0.0, 0.75, 0.1762], ["Ge", 0.25, 0.5, 0.1762], ["Ge", 0.5, 0.25, 0.1762], ["Ge", 0.75, 0.0, 0.1762], ["Ge", 0.5, 0.75, 0.1762], ["Ge", 0.75, 0.5, 0.1762], ["Ge", 0.125, 0.125, 0.1321], ["Ge", 0.375, 0.375, 0.1321], ["Ge", 0.125, 0.625, 0.1321], ["Ge", 0.375, 0.875, 0.1321], ["Ge", 0.625, 0.125, 0.1321], ["Ge", 0.875, 0.375, 0.1321], ["Ge", 0.625, 0.625, 0.1321], ["Ge", 0.875, 0.875, 0.1321], ["Ge", 0.0005, 0.9992, 0.0849], ["Ge", 0.2524, 0.2468, 0.0886], ["Ge", 0.9956, 0.5023, 0.0907], ["Ge", 0.2515, 0.7513, 0.0863], ["Ge", 0.5031, 0.9979, 0.0909], ["Ge", 0.7476, 0.2502, 0.0849], ["Ge", 0.5044, 0.4986, 0.0841], ["Ge", 0.75, 0.7485, 0.0871], ["Ge", 0.1191, 0.3748, 0.0496], ["Ge", 0.382, 0.1183, 0.0469], ["Ge", 0.1233, 0.8694, 0.0393], ["Ge", 0.384, 0.6335, 0.0402], ["Ge", 0.6249, 0.3705, 0.0353], ["Ge", 0.871, 0.1229, 0.0392], ["Ge", 0.623, 0.8781, 0.0452], ["Ge", 0.8755, 0.6209, 0.0437], ["Ge", 0.9828, 0.2772, 0.002], ["Ge", 0.2741, 0.9857, 0.0022], ["Ge", 0.0133, 0.7197, 0.9964], ["Ge", 0.2265, 0.5174, 0.0098], ["Ge", 0.511, 0.2124, 0.9955], ["Ge", 0.7262, 0.0055, 0.9965], ["Ge", 0.4935, 0.782, 0.9943], ["Ge", 0.776, 0.4864, 0.9948], ["O", 0.3514, 0.9139, 0.8018], ["O", 0.2993, 0.2135, 0.812], ["Y", 0.2503, 0.7256, 0.8115], ["O", 0.4226, 0.6522, 0.7885], ["Zr", 0.2171, 0.2761, 0.7591], ["Y", 0.0619, 0.0313, 0.706], ["O", 0.2878, 0.2427, 0.4991], ["O", 0.0934, 0.8887, 0.9432], ["O", 0.6182, 0.6086, 0.4613], ["O", 0.1023, 0.1265, 0.462], ["Y", 0.6577, 0.1247, 0.5256], ["Zr", 0.0276, 0.5767, 0.7396], ["Y", 0.5446, 0.507, 0.53], ["O", 0.0416, 0.8923, 0.5531], ["O", 0.662, 0.8171, 0.8034], ["Zr", 0.3978, 0.8275, 0.9065], ["O", 0.5416, 0.4913, 0.8459], ["Zr", 0.5761, 0.652, 0.8212], ["Zr", 0.3319, 0.1477, 0.6701], ["Y", 0.9842, 0.7585, 0.5056], ["O", 0.1958, 0.6429, 0.7493], ["Zr", 0.0601, 0.5003, 0.8473], ["O", 0.4369, 0.2306, 0.9478], ["Y", 0.9139, 0.7713, 0.6698], ["Y", 0.9207, 0.2887, 0.901], ["Y", 0.7021, 0.4704, 0.8865], ["O", 0.8897, 0.4552, 0.869], ["Zr", 0.5457, 0.9402, 0.8247], ["O", 0.1163, 0.39, 0.8996], ["O", 0.9192, 0.4081, 0.5917], ["O", 0.3533, 0.4136, 0.7706], ["O", 0.0557, 0.6132, 0.6767], ["O", 0.5545, 0.5439, 0.7237], ["Y", 0.8574, 0.7262, 0.8134], ["O", 0.3604, 0.8572, 0.4689], ["O", 0.6407, 0.1292, 0.5943], ["O", 0.9587, 0.5304, 0.7953], ["O", 0.9623, 0.9481, 0.4771], ["Y", 0.6994, 0.6866, 0.6005], ["O", 0.0597, 0.977, 0.8645], ["O", 0.9942, 0.2959, 0.658], ["O", 0.5658, 0.7735, 0.9455], ["O", 0.3534, 0.668, 0.9266], ["Zr", 0.2483, 0.2734, 0.9314], ["O", 0.6832, 0.0252, 0.8555], ["O", 0.3905, 0.7751, 0.7157], ["Zr", 0.1274, 0.9697, 0.6011], ["Zr", 0.3879, 0.5605, 0.736], ["Y", 0.7398, 0.9194, 0.7464], ["O", 0.2482, 0.5514, 0.8451], ["O", 0.8849, 0.3805, 0.9757], ["O", 0.5527, 0.6413, 0.6433], ["O", 0.8946, 0.1942, 0.8319], ["Zr", 0.2511, 0.5378, 0.9089], ["Y", 0.517, 0.8244, 0.667], ["O", 0.3418, 0.3747, 0.8912], ["Zr", 0.0537, 0.7912, 0.8912], ["O", 0.7971, 0.0026, 0.5432], ["Zr", 0.8729, 0.0271, 0.8492], ["O", 0.6194, 0.1078, 0.9741], ["O", 0.1131, 0.1253, 0.5599], ["O", 0.174, 0.3257, 0.6008], ["Y", 0.7724, 0.9909, 0.61], ["O", 0.2895, 0.1121, 0.7343], ["O", 0.4699, 0.6704, 0.56], ["O", 0.8483, 0.4647, 0.724], ["O", 0.733, 0.5654, 0.9495], ["O", 0.086, 0.8626, 0.6501], ["Zr", 0.0109, 0.2523, 0.5974], ["O", 0.311, 0.5574, 0.6716], ["O", 0.7197, 0.5563, 0.553], ["O", 0.1764, 0.0907, 0.6511], ["O", 0.3476, 0.7692, 0.6253], ["O", 0.6782, 0.7827, 0.705], ["O", 0.4929, 0.7833, 0.857], ["O", 0.8028, 0.7565, 0.4872], ["O", 0.059, 0.1819, 0.7504], ["O", 0.4338, 0.0008, 0.682], ["Y", 0.2593, 0.0418, 0.8437], ["O", 0.2812, 0.304, 0.6955], ["O", 0.2244, 0.0901, 0.9664], ["Zr", 0.575, 0.2927, 0.6043], ["O", 0.8744, 0.8258, 0.8788], ["O", 0.1041, 0.3574, 0.8107], ["O", 0.7247, 0.2925, 0.9075], ["O", 0.7634, 0.9122, 0.9557], ["O", 0.8778, 0.9578, 0.697], ["O", 0.7103, 0.665, 0.8719], ["O", 0.6969, 0.175, 0.4651], ["Y", 0.9457, 0.3218, 0.7777], ["O", 0.6773, 0.3452, 0.6473], ["Zr", 0.9608, 0.0544, 0.5308], ["O", 0.2692, 0.4325, 0.9659], ["Zr", 0.7632, 0.7531, 0.9253], ["O", 0.4141, 0.212, 0.6189], ["O", 0.8518, 0.3734, 0.459], ["O", 0.7158, 0.6032, 0.7863], ["Zr", 0.7231, 0.6033, 0.7227], ["O", 0.4364, 0.0031, 0.8778], ["O", 0.7914, 0.6104, 0.6588], ["Y", 0.8444, 0.4235, 0.6557], ["O", 0.0545, 0.716, 0.83], ["O", 0.3807, 0.889, 0.9741], ["O", 0.5503, 0.9871, 0.7638], ["O", 0.2437, 0.8338, 0.8743], ["O", 0.1897, 0.8991, 0.7276], ["O", 0.5233, 0.2454, 0.8458], ["O", 0.871, 0.9276, 0.7971], ["Zr", 0.3638, 0.948, 0.74], ["Y", 0.2851, 0.1996, 0.5635], ["Y", 0.4361, 0.8646, 0.5642], ["Zr", 0.4119, 0.5965, 0.6166], ["O", 0.5926, 0.8688, 0.604], ["O", 0.0951, 0.4128, 0.731], ["O", 0.1903, 0.1528, 0.8919], ["O", 0.2958, 0.9924, 0.5796], ["O", 0.9054, 0.0923, 0.9108], ["O", 0.6398, 0.324, 0.5443], ["O", 0.954, 0.0689, 0.606], ["O", 0.907, 0.2245, 0.539], ["O", 0.8906, 0.7094, 0.7393], ["O", 0.9296, 0.7239, 0.9496], ["Y", 0.1565, 0.4161, 0.6644], ["O", 0.4501, 0.4467, 0.4762], ["O", 0.4616, 0.4405, 0.5887], ["O", 0.1494, 0.723, 0.4763], ["O", 0.9641, 0.5441, 0.4965], ["O", 0.5115, 0.9972, 0.5069], ["O", 0.0965, 0.6207, 0.9008], ["O", 0.8353, 0.8122, 0.6114], ["Y", 0.5902, 0.1566, 0.8983], ["Zr", 0.0726, 0.0515, 0.9252], ["Y", 0.2173, 0.7455, 0.6825], ["O", 0.0547, 0.2308, 0.9557], ["Zr", 0.4058, 0.3599, 0.8326], ["Y", 0.8346, 0.4132, 0.5324], ["O", 0.1286, 0.6175, 0.9847]]}, "definitions": "The barrier for holes is the channel's valence edge less the insulator's, and that for electrons is the insulator's conduction edge less the channel's. By our own rule, the glass's valence edge passes over one filled level for every 20 anions, which in oxides usually puts it 0.2 to 0.7 eV under the highest, and with nitrogen can put it further. Its conduction edge passes over up to as many empty levels that are spread over fewer than ten atoms.", "run_times": ["r²SCAN and HSE06 on the channel's crystal in our DFT code (8 atoms): 44 s on 16 vCPUs (Intel Xeon).", "melt, quench and vibrations of the glass with PET-MAD, 6 runs (99 atoms): 1,968 to 2,516 s each on 4 vCPUs (AMD EPYC).", "r²SCAN relaxation of the glass in our DFT code, 6 runs (99 atoms): 97 to 996 s each on 16 vCPUs (AMD EPYC, Intel Xeon).", "levels of the glass in our DFT code, once with HSE06 and twice with dielectric-dependent PBE0, 6 runs (99 atoms): 216 to 471 s each on 16 vCPUs (AMD EPYC, Intel Xeon).", "melt and quench of the insulator on the channel with PET-MAD, 10 runs (225 atoms): 667 to 1,393 s each on 16 vCPUs (AMD EPYC, Intel Xeon).", "r²SCAN relaxation of the stack in our DFT code, 10 runs (225 atoms): 245 to 589 s each on 16 vCPUs (AMD EPYC, Intel Xeon)."]}